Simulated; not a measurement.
{"formula": "Fe2As", "space_group": "P4/nmm", "property": "sound speeds, the Debye temperature, and rough estimates of the thermal conductivity", "method": {"name": "Christoffel's equation for sound, starting from the crystal as relaxed in r²SCAN", "program": "dft", "run_in": "r²SCAN", "by_quantity": ["Debye temperature, longitudinal speed of sound, transverse speed of sound: r²SCAN, from the elastic constants"], "in_general": "The elastic constants, from strained cells in the ground state's own method, give the speeds and the Debye temperature. Cahill's model gives the conductivity of a glass, and Slack's formula a rough one for the crystal, with no scattering calculated and the anharmonicity guessed from Poisson's ratio. In our test on 51 measured crystals, with r²SCAN's elastic constants, Slack's was typically off by a factor of 2.6, either way. The ground state's own program gives the stresses. Our own scripts fit the elastic constants to them, and apply the published formulas."}, "values": {"longitudinal_sound_speed_of_a_polycrystal_in_km/s": 4.53, "shear_sound_speed_of_a_polycrystal_in_km/s": 2.13, "Debye_mean_of_the_sound_speeds_in_km/s": 2.38, "highest_sound_speed_in_any_direction_in_km/s": 5.14, "lowest_sound_speed_in_any_direction_in_km/s": 1.74, "acoustic_impedance_of_a_polycrystal_in_MRayl": 33.5, "Debye_temperature_from_the_elastic_constants_in_K": 294, "least_lattice_thermal_conductivity_at_300_K_by_Cahill's_model_in_W/(m_K)": 0.77, "lattice_thermal_conductivity_at_300_K_by_Slack's_formula_in_W/(m_K)": null}, "structure": {"origin_choice": 2, "cell": {"a": 3.83, "c": 5.72}, "sites": [["Fe", "2a", 0.75, 0.25, 0], ["Fe", "2c", 0.25, 0.25, 0.2793], ["As", "2c", 0.25, 0.25, 0.7186]], "relaxed_in": "r²SCAN", "starting_structure": "a measured one from the Crystallography Open Database"}, "notes_on_the_results": {"notes": ["Sound, from the elastic constants by the DFT code's r²SCAN: in a polycrystal 4.53 km/s lengthwise and 2.13 in shear, from a bulk modulus of 107 GPa, a shear modulus of 33.6 GPa and a density of 7.39 g/cm³. Its acoustic impedance is 33.5 MRayl.", "The three waves' speeds in km/s are 4.46, 2.65 and 1.74 along a; 5.14, 1.74 and 1.74 along c. Over all directions they range from 1.74 to 5.14.", "Debye temperature: 294 K, from a mean speed of 2.38 km/s, which is over the single crystal's directions and weights the slowest waves most.", "Cahill's model gives 0.77 W/(m K) at 300 K for the conductivity that its lattice would have as a glass, which is roughly the least that it could have.", "In r²SCAN it is a metal, whose electrons carry and scatter heat, so Slack's estimate is left out."]}, "run_times": {"this_calculation": ["r²SCAN relaxation in a fixed cell for the elastic constants, 5 runs (12 atoms, 1,944 k-points, spin-polarised): from 95 s (3 steps) to 7.8 min (6 steps) on 16 vCPUs, summing to 25 min."]}}